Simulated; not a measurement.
{"what": "The passage of one Au atom through monolayer 1T-TiS₂ with one S vacancy in the upper face.", "series": ["Metals through monolayer 1T-TiS₂ with one S vacancy in the upper face (the metal changes)", "Au through openings in monolayer 1T-TiS₂ (the opening changes)", "Au through sheets with one chalcogen vacancy in the upper face (the sheet changes)"], "method": "Plane-wave PAW DFT in our DFT code, with a smooth cutoff about 420 eV, Gaussian smearing of 0.05 eV, a dipole correction and a search for lower electronic states at each minimum and top. Structures, and every value that names no other method, are from r²SCAN+rVV10 on a shifted 2×2 k-mesh, at its own lattice constant. The values of HSE06+rVV10, rev-vdW-DF2, RPBE are single points at those structures, and not their own minima or saddles. HSE06's rVV10 has our DFT code's own fitted damping. RPBE has no dispersion. Each value under energies includes the change that r²SCAN+rVV10 gave on a shifted 4×4 k-mesh. The periodic cell is neutral, with one guest, and the sheet free-standing, with no substrate, metal film or field. Energies are static, with no zero-point or thermal terms, and with collinear spin and no spin–orbit coupling.", "search": "The learned potential PET-MAD-S 1.6 proposed the structures: it dropped the atom on up to ten spots of each face (or of one, where they're alike) and put it at 16 random places in the sheet, all within 2.6 Å of the defect's middle, and relaxed 9 ways through, of which 2 had their minima relaxed in DFT. The minima and tops given here were then relaxed in r²SCAN+rVV10, with every atom free and the cell fixed, the tops by a climbing elastic band. The atom was also dropped into the widest channel in r²SCAN+rVV10 itself. The path is the lowest over all those hops, which may be joined through copies by symmetry. Hops that looked far lower than the highest weren't climbed. No path was tried on which the atom stays behind in place of one of the sheet's, so a lower route may exist.", "lab_check": "The barriers are unchecked, as we found no measured one for a metal's passage through a known opening. Against related measurements, mostly on supported sheets or bulk crystals, r²SCAN+rVV10 missed two of our marks. Taking a top under the free atom's energy plus 0.3 eV as passable, it gave 4 of 5 reported outcomes (3 of them inferred with DFT's help), but not the only one that was blocked, Au at bilayer silica. For K on graphene it gave a binding 46% (0.46 eV) stronger, and a height just over 7% lower, than those on graphite, against marks of 25% and 7%. It met our marks on 6 bond lengths in graphene's holes (1.2% off on average; 4 are EXAFS fits of N-doped carbon powders) and on adatoms' sites and magnetism (5 of 6 right, but not Co's site).", "known_errors": "The search can miss a lower path or minimum. A second one, with other random starts and twice the effort, moved 5 of 58 random cases' barriers by over 0.1 eV: one down by 0.4 eV (53%), and four up by 8 to 14%. Another learned potential led DFT to a barrier over 0.1 eV lower in 2 of 27 (by 4 to 5%), and to such a deeper minimum in 1 of 28 (by 7% of its binding). Cells about twice as large moved 10 barriers by 0.05 eV on average (1.5% of their mean, but 45% of the smallest), and their binding energies by up to 7%, though the cases that depend most on the k-mesh weren't among them. In 4 cases VASP, on the same structures, differed by up to 0.02 eV in the barrier (at most 8%) and up to 0.13 eV in the binding energy (29% of that one).", "definitions": "A minimum counts if the guest has pulled none of the sheet's atoms from its place and lies within 3.4 Å of the defect's axis, or else only where no other was found. A landing is the lowest such one that an atom dropped from that side relaxed into, which can lie within the sheet, or at which the proposed paths stopped at over 1.9 Å from the middle on that side, if the way from there has the same top. A barrier is the path's top over that landing, so it leaves out the energy to get away again afterwards. The binding energy is the free atom's and the empty sheet's, less that of the deepest minimum that counts, which needn't lie on the path. A height is over the sheet's middle plane, as that lies about the atom. The solid metal is fcc Au.", "empty_sheet": {"cell": "Ti16S31", "unstrained_lattice_constant_A": 3.411, "faces_are_alike": false, "widest_straight_channel_radius_to_the_nuclei_A": 1.9, "cell_moment_muB": {"r²SCAN+rVV10": 1.98, "HSE06+rVV10": 2.0, "rev-vdW-DF2": 1.12, "RPBE": 1.4}, "work_function_of_the_upper_face_eV": 5.68, "about": "This is the lowest form that was found from starts near the plain cut. One whose atoms have hopped to other sites could be lower.", "largest_move_as_the_opening_relaxed_A": 0.4}, "free_atom_moment_muB": {"r²SCAN+rVV10": 1.0, "HSE06+rVV10": 1.0, "rev-vdW-DF2": 1.0, "RPBE": 1.0}, "energies": {"barrier_from_above_eV": {"r²SCAN+rVV10": 2.62, "HSE06+rVV10": 2.43, "rev-vdW-DF2": 2.57, "RPBE": 2.74}, "barrier_from_below_eV": {"r²SCAN+rVV10": 0.84, "HSE06+rVV10": 1.01, "rev-vdW-DF2": 0.83, "RPBE": 1.32}, "binding_energy_eV": {"r²SCAN+rVV10": 3.43, "HSE06+rVV10": 3.0, "rev-vdW-DF2": 3.19, "RPBE": 2.17}, "top_over_the_free_atom_eV": {"r²SCAN+rVV10": -0.82, "HSE06+rVV10": -0.57, "rev-vdW-DF2": -0.62, "RPBE": 0.57}, "deepest_minimum_over_the_solid_metal_eV": {"r²SCAN+rVV10": 0.38}, "top_over_the_solid_metal_eV": {"r²SCAN+rVV10": 3.0}, "deepest_minimum_over_an_adatom_on_the_perfect_sheet_eV": {"r²SCAN+rVV10": -1.58, "HSE06+rVV10": -1.52, "rev-vdW-DF2": -1.51, "RPBE": -1.3}, "top_over_an_adatom_on_the_perfect_sheet_eV": {"r²SCAN+rVV10": 1.04, "HSE06+rVV10": 0.92, "rev-vdW-DF2": 1.06, "RPBE": 1.44}}, "agreement": {"barrier_from_above": "The 4 functionals span 0.31 eV (12% of r²SCAN+rVV10's value), and agree on the sign.", "binding_energy": "The 4 functionals span 1.26 eV (37% of r²SCAN+rVV10's value), and agree on the sign.", "top_over_the_free_atom": "The 4 functionals span 1.39 eV (170% of r²SCAN+rVV10's value), and differ in sign."}, "rates": {"about": "log₁₀ of the passages a second of an atom at the upper landing, by Arrhenius's law with an assumed, and not calculated, attempt frequency of 10¹³ per second. It leaves out getting away on the far side, and the atom's leaving by easier ways.", "at_100_C": {"r²SCAN+rVV10": -22.4, "HSE06+rVV10": -19.8, "rev-vdW-DF2": -21.7, "RPBE": -24.0, "spread_in_decades": 4.2}, "at_400_C": {"r²SCAN+rVV10": -6.6, "HSE06+rVV10": -5.2, "rev-vdW-DF2": -6.2, "RPBE": -7.5, "spread_in_decades": 2.3}}, "landing_from_above": {"height_A": 1.59, "nearest_neighbours_A": {"Ti": [2.7, 2.7, 2.71]}, "guest_hirshfeld_moment_muB": 0.0, "guest_bader_charge_e": -0.45, "largest_move_of_a_sheet_atom_A": 0.2, "cell_moment_muB": {"r²SCAN+rVV10": 0.0, "HSE06+rVV10": 0.0, "rev-vdW-DF2": 0.0, "RPBE": 0.0}, "work_function_of_the_upper_face_eV": 5.55}, "landing_from_below": {"height_A": -2.82, "nearest_neighbours_A": {"S": [2.35, 2.39], "Ti": [2.79]}, "guest_hirshfeld_moment_muB": 0.01, "guest_bader_charge_e": 0.27, "largest_move_of_a_sheet_atom_A": 0.14, "cell_moment_muB": {"r²SCAN+rVV10": 3.0, "HSE06+rVV10": 3.0, "rev-vdW-DF2": 2.14, "RPBE": 2.5}, "work_function_of_the_upper_face_eV": 5.66}, "top_of_the_path": {"height_A": 0.01, "nearest_neighbours_A": {"Ti": [2.45, 2.47, 2.48], "S": [2.54, 2.58, 2.59]}, "guest_hirshfeld_moment_muB": 0.0, "guest_bader_charge_e": -0.48, "sheet_bonds_opened": ["S–Ti from 2.39 to 3.32 Å"], "largest_move_of_a_sheet_atom_A": 0.53, "cell_moment_muB": {"r²SCAN+rVV10": 1.0, "HSE06+rVV10": 1.0, "rev-vdW-DF2": 0.83, "RPBE": 0.93}, "work_function_of_the_upper_face_eV": 5.77, "energy_of_bending_the_sheet_alone_eV": 1.67}, "path": {"about": "From above to below, in r²SCAN+rVV10, without the finer mesh. Energies count from the landing from above, and the images' include the smearing's entropy.", "steps": [{"minimum_eV": 0.0, "height_A": 1.59, "nearest_neighbours_A": {"Ti": [2.7, 2.7, 2.71]}}, {"hop": "climbed", "top_eV": 2.63, "images_height_A": [1.59, 1.09, 0.01, -1.06, -1.49, -1.53, -1.5, -1.81], "images_eV": [0.0, 0.93, 2.63, 2.14, 1.84, 1.98, 1.82, 1.77], "images_cell_moment_muB": [0.0, 1.0, 1.0, 2.9, 3.0, 3.0, 3.0, 3.0], "its_dips_relaxed": [{"minimum_eV": 1.77, "height_A": -1.8, "nearest_neighbours_A": {"S": [2.23, 2.31], "Ti": [2.65, 2.98]}}]}, {"minimum_eV": 1.76, "height_A": -1.81, "nearest_neighbours_A": {"S": [2.23, 2.31], "Ti": [2.65, 2.98]}}, {"hop": "climbed", "top_eV": 2.09, "images_height_A": [-1.81, -1.58, -1.45, -1.59, -2.29, -2.74, -2.84, -2.8], "images_eV": [1.77, 1.81, 1.89, 1.98, 2.09, 2.04, 1.93, 1.8], "images_cell_moment_muB": [3.0, 3.0, 3.0, 3.0, 3.0, 3.0, 3.0, 3.0]}, {"minimum_eV": 1.8, "height_A": -2.8, "nearest_neighbours_A": {"S": [2.36, 2.36], "Ti": [2.82]}}, {"hop": "climbed", "top_eV": 1.82, "images_height_A": [-2.8, -2.78, -2.8, -2.82, -2.82], "images_eV": [1.8, 1.82, 1.83, 1.82, 1.81], "images_cell_moment_muB": [3.0, 3.0, 3.0, 3.0, 3.0]}, {"minimum_eV": 1.79, "height_A": -2.82, "nearest_neighbours_A": {"S": [2.35, 2.39], "Ti": [2.79]}}], "crosses_this_far_from_the_axis_A": 0.1, "higher_paths_tops_eV": [3.01]}, "structures": {"about": "Cartesian positions in Å, from r²SCAN+rVV10, of the guest and of 24 of the sheet's atoms about its way.", "cell": [[13.645, 0.0, 0.0], [-6.822, 11.817, 0.0], [0.0, 0.0, 17.0]], "empty": ["Ti -1.99 1.11 -0.25", "S -1.68 -0.97 -1.39", "S -1.72 2.87 1.35", "S -3.55 2.06 -1.51", "Ti -0.02 -2.27 -0.25", "S 1.62 -2.92 1.35", "S 0.01 -4.10 -1.51", "Ti 2.00 1.15 -0.21", "S 3.35 0.04 1.37", "S 1.65 -0.95 -1.35", "Ti 0.01 3.92 -0.02", "S 1.71 2.89 1.37", "S 0.00 1.90 -1.35", "S -1.72 4.93 -1.38", "Ti 3.41 -1.94 -0.01", "S 3.41 -3.95 -1.38", "S 3.56 2.05 -1.51", "Ti -5.21 0.97 0.05", "S -3.34 0.03 1.36", "S -5.14 -0.99 -1.39", "Ti -1.76 -4.99 0.05", "Ti -3.42 -1.97 0.00", "S -1.64 -2.91 1.36", "S -3.42 -3.96 -1.38"], "landing_from_above": ["Au 0.00 -0.01 1.53", "Ti -1.83 1.06 -0.15", "S -1.70 -0.97 -1.43", "S -1.69 2.90 1.39", "S -3.48 2.02 -1.44", "Ti 0.00 -2.11 -0.16", "S 1.67 -2.92 1.38", "S 0.00 -4.02 -1.45", "Ti 1.83 1.06 -0.15", "S 3.36 0.00 1.38", "S 1.70 -0.97 -1.43", "Ti 0.00 3.94 -0.03", "S 1.69 2.90 1.39", "S 0.00 1.97 -1.43", "S -1.73 4.93 -1.40", "Ti 3.42 -1.98 -0.04", "S 3.41 -3.95 -1.40", "S 3.48 2.02 -1.44", "Ti -5.15 0.98 0.06", "S -3.36 0.00 1.38", "S -5.13 -0.96 -1.40", "Ti -1.73 -4.94 0.05", "Ti -3.42 -1.98 -0.04", "S -1.67 -2.92 1.38", "S -3.41 -3.95 -1.40"], "landing_from_below": ["Au 0.79 -2.39 -2.89", "Ti -1.98 1.16 -0.20", "S -1.65 -0.95 -1.33", "S -1.70 2.88 1.38", "S -3.56 2.04 -1.50", "Ti 0.00 -2.35 -0.21", "S 1.64 -2.93 1.35", "S -0.02 -4.21 -1.56", "Ti 1.96 1.25 -0.22", "S 3.30 0.04 1.33", "S 1.72 -0.90 -1.32", "Ti -0.01 3.94 0.00", "S 1.70 2.92 1.39", "S -0.01 1.94 -1.37", "S -1.72 4.94 -1.40", "Ti 3.50 -2.02 0.06", "S 3.43 -3.94 -1.39", "S 3.56 2.07 -1.52", "Ti -5.21 0.99 0.07", "S -3.35 0.04 1.37", "S -5.13 -0.97 -1.38", "Ti -1.83 -5.02 0.04", "Ti -3.40 -1.96 0.01", "S -1.64 -2.94 1.36", "S -3.43 -3.94 -1.40"], "top_of_the_path": ["Au -0.12 -0.07 -0.07", "Ti -2.02 1.47 0.14", "S -1.72 -1.26 -1.72", "S -1.75 3.14 1.60", "S -3.53 2.09 -1.41", "Ti 0.09 -2.50 -0.45", "S 1.63 -2.97 1.26", "S -0.01 -4.37 -1.67", "Ti 1.97 1.27 0.06", "S 3.37 -0.01 1.40", "S 1.77 -1.07 -1.52", "Ti 0.01 4.09 0.07", "S 1.73 3.01 1.52", "S -0.07 2.16 -1.28", "S -1.73 4.98 -1.31", "Ti 3.38 -2.04 -0.09", "S 3.46 -4.00 -1.42", "S 3.49 2.03 -1.42", "Ti -5.15 0.94 0.02", "S -3.36 -0.03 1.33", "S -5.15 -0.95 -1.43", "Ti -1.72 -5.02 -0.03", "Ti -3.28 -1.98 -0.24", "S -1.61 -2.96 1.20", "S -3.45 -4.05 -1.47"]}, "run_times": ["relaxation with r²SCAN+rVV10 in our DFT code (3 atoms): 6 s on 8 vCPUs (AMD EPYC).", "starting structures, relaxed by the learned potential PET-MAD-S 1.6 (47 atoms): 35 s on 4 vCPUs (AMD EPYC).", "r²SCAN+rVV10 relaxations in our DFT code, with searches for lower electronic states, 25 runs (47 to 48 atoms): 101 to 627 s each on 16 vCPUs (AMD EPYC, Intel Xeon).", "a search for resting places and paths, by the learned potential PET-MAD-S 1.6 (48 atoms): 729 s on 8 vCPUs (AMD EPYC).", "r²SCAN+rVV10 climbing elastic band in our DFT code, with a search for lower electronic states at its top, 5 runs (48 atoms): 737 to 1,494 s each on 16 vCPUs (AMD EPYC, Intel Xeon).", "single points in our DFT code, with searches for lower electronic states, by r²SCAN+rVV10, rev-vdW-DF2, RPBE, 5 runs (1 to 48 atoms): 47 to 1,185 s each on 16 vCPUs (AMD EPYC, Intel Xeon).", "HSE06+rVV10 single point in our DFT code, started from r²SCAN+rVV10's, with searches for lower electronic states, 5 runs (1 to 48 atoms): 10 to 64 s each on one H200.", "single points in our DFT code, with searches for lower electronic states, by r²SCAN+rVV10 (47 atoms): 259 s on 16 vCPUs (AMD EPYC).", "r²SCAN+rVV10 relaxation of the solid metal in our DFT code (1 atoms): 17 s on 8 vCPUs (AMD EPYC)."]}